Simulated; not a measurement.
{"formula": "Y2CuSn6", "space_group": "Cmmm", "property": "orbital make-up of the electronic states", "method": {"name": "r²SCAN, with Löwdin's projections of the states", "program": "our DFT code", "known_error": "In our tests on 61 crystals, our DFT code and VASP agreed within 0.05 eV on a centre and 1 point on a share nine times in ten, but another choice of orbitals often changes a share by 10 to 60% of itself, and typically moves a centre by 0.1 eV, or by 0.3 for an early metal's d and 0.7 for a metal's p."}, "notes": ["Our DFT code projects the states on free atoms' orbitals, made orthogonal by Löwdin's method, and our own script averages over energy, so counts and shares are approximate.", "A shell's centre is the mean energy of the middle 80% of its filled states, over all its element's atoms, and its marks are the means around their 10% and 90% points. Its count includes its share of the bonds, so a formally empty shell has one too.", "Energies are from the Fermi level, and states are counted down to −12 eV, or −17 for Y 4d, Sn 5s and Sn 5p. A shell may have gaps between its marks, so its centre is a mean and needn't be a level. Weight in a distant band can pull a mark far out, and the centre too.", "Densities of states are of both spins, and are converged to about 5%, except beside narrow peaks and in dips. Those at the Fermi level are averaged over about 0.1 eV, so beside a steep edge they take in its tail.", "The rest of the states lies in shells that aren't named, such as most elements' outer s, or in no orbital, as between the atoms. Most metals' empty p shells aren't projected on, so their neighbours' counts and shares take in part of that weight.", "The d shell of Y is wide enough to take in part of the neighbours' states, so its weight in the filled states and at the Fermi level can be too high.", "These states are calculated without spin–orbit coupling, which would split Sn 5p.", "The remaining notes are on the crystal's structure and ground state.", "r²SCAN puts grey tin, the reference for Sn, about 0.1 eV per atom too far below white tin, the metal (against the real difference in Mehl et al., arXiv:2010.07168). So a metal's formation energy can be about 0.1 eV too high for each Sn atom, as our fit to measured intermetallics also finds, with a wide scatter. That changes its energy above the hull only where elemental Sn is a competing phase."], "values": {"filled_shells": {"Y 4d": {"electrons_per_atom": 2.2, "centre_eV": -2.27, "lower_mark_eV": -7.0, "upper_mark_eV": -0.5}, "Cu 3d": {"electrons_per_atom": 9.7, "centre_eV": -3.78, "lower_mark_eV": -4.6, "upper_mark_eV": -2.9}, "Sn 5s": {"electrons_per_atom": 1.5, "centre_eV": -7.32, "lower_mark_eV": -9.9, "upper_mark_eV": -2.7}, "Sn 5p": {"electrons_per_atom": 2.7, "centre_eV": -3.01, "lower_mark_eV": -7.5, "upper_mark_eV": -0.8}}, "states_at_the_fermi_level_per_eV_per_atom": 0.29, "mean_states_per_eV_per_atom_in_ranges_from_the_fermi_level": {"−1.5 to 0 eV": 0.47, "−0.3 to 0 eV": 0.32, "0 to 0.3 eV": 0.26, "0 to 1.5 eV": 0.41}, "shares_at_the_fermi_level_percent": {"Sn 5p": 54, "Y 4d": 28, "Sn 5s": 10, "Cu 3d": 3, "the rest": 5}, "states_at_the_fermi_level_per_eV_per_atom_of_its_element": {"Y 4d": 0.36, "Cu 3d": 0.07, "Sn 5s": 0.043, "Sn 5p": 0.23}}, "structure": {"cell": {"a": 4.387, "b": 22.56, "c": 4.493}, "sites": [["Y", "4i", 0, 0.1761, 0], ["Cu", "2c", 0.5, 0, 0.5], ["Sn", "4i", 0, 0.4307, 0], ["Sn", "4j", 0, 0.0713, 0.5], ["Sn", "4j", 0, 0.2938, 0.5]], "relaxed_in": "r²SCAN", "starting_structure": "a calculated one from the Open Quantum Materials Database"}, "ground_state": {"method": "r²SCAN", "program": "our DFT code", "energy_above_hull_meV_per_atom": 21, "magnetic_order": "none"}, "notes_on_the_results": {"notes": ["Within 1.5 eV of the Fermi level the density of states, per eV and atom and averaged over about 0.1 eV, is highest (0.73) at the lower end of that range. Within 1.5 eV of the Fermi level it is lowest (0.24) at +0.15 eV."]}, "run_times": {"this_property": ["Our DFT code, r²SCAN single point with density of states (9 atoms, 8×8×8 k-mesh, 15×15×15 k-mesh for the density of states): 49 s on 16 vCPUs (AMD EPYC)."]}}